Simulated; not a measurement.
{"step": "MoF6* + B* → MoF5* + BF*", "face": "Mo(110)", "about": "Part of a network of reactions for the thermal atomic layer deposition of Mo on itself. The slab was cut from the crystal at rev-vdW-DF2's lattice (a = 3.149 Å), and is 6.7 Å thick, with its lowest 50% of atoms held. In rev-vdW-DF2's tests of this slab with Cl, CO and an adatom, a finer k-mesh than the energies' moved an energy of adsorption by up to 0.03 eV (1.5%), a wider cell (where the site was the same) by 0.02 eV (0.8%), and more held layers by 0.02 eV (0.9%), where the percentages are of those energies' mean size. ", "method": "Plane-wave PAW DFT in our DFT code. rev-vdW-DF2 made the structures and vibrations, from starts that learned potentials proposed, and r²SCAN+rVV10, optB88-vdW and RPBE are single points on those structures. optB88-vdW is close kin to rev-vdW-DF2, so their agreement shows little, and RPBE has no dispersion, so it binds large fragments too weakly. A star marks what is adsorbed. Each fragment is alone in its cell on a clean face, where a film that grows is crowded and rough. Energies are electronic, with no zero-point energy unless they say so. The slab is Mo64, with its lowest 32 atoms held, in a cell of 1.12 nm² by 25 Å, with a dipole correction. Its k-mesh is 2×2 shifted for structures and 3×3 for energies, which are extrapolated from a Gaussian smearing of 0.2 eV. Each energy had a search for lower electronic states. rev-vdW-DF2's also tested for a magnet, and the other methods have spin only where it found one. Wavenumbers are with the slab held still, so by the reduced mass the stretch of a bond to one of its atoms is too low, by up to about half where that atom is much the lighter. Reactants and products are each at their lowest found, and apart, from runs that aren't among those timed here. For a metal complex that any cycle doses, a whole silane, H2, O2, O3 and N2O, that is only among the forms in which it lands from the gas. Atoms count as bonded within 1.22 times the sum of their covalent radii plus 0.1 Å, and hollows of different stacking aren't told apart.", "search": "The learned potential PET-MAD began 36 scans and 80 guesses with the bonds half made, and refined the lowest, which it also tried at 24 other places. Another learned potential climbed from 32 copies of the lowest tops. DFT tried 3 of the lowest paths, and a lower one may exist. Moves between sites and conformers are taken to be faster than the step. One calculator jumped between all these structures, which is the likely cause of any warning on its trajectory's energy.", "known_errors": ["Against 15 barriers of small molecules on Ru, Rh, Ir and NiAl, derived from measurements (three are those of functionals that match molecular beams, one of them RPBE), the mean absolute error was 0.41 eV (46% of the mean size) in rev-vdW-DF2, 0.50 (55%) in r²SCAN+rVV10, 0.35 (39%) in optB88-vdW and 0.16 (18%) in RPBE. On average rev-vdW-DF2 put the 7 from the gas 0.56 eV (77%) too low, the 5 splittings on the surface 0.29 eV (31%) too low and the 3 recombinations 0.28 eV (22%) too high. In rev-vdW-DF2, 29 differences between them of over 0.2 eV (0.87 on average) were 58% off, and 86% had the right sign. So rev-vdW-DF2 missed our pass mark (0.2 eV and 25%, with differences under 50% off and 85% right in sign). RPBE met it. Trends between faces are barely tested. No measured case had a halogen, a precursor or a large ligand, or was on Mo or a silicide.", "In all 26 whole reactions that were checked against tabulated enthalpies (of metal halides, carbonyls and RuO₄), all four methods put the way from the gaseous precursor to the film too far uphill, by a mean 1.6 to 1.9 eV a molecule (47% to 57% of the mean size). Their spread doesn't show this error, and how it's shared among the steps is unknown.", "A random 162 steps were searched again on PET-MAD alone, about three times as hard and from another seed. In rev-vdW-DF2 its top was over 0.1 eV lower (about 14% of a typical barrier) in 24, and that much higher in 11. Only 10 of the lower ones were converged saddles that lead to the products, and those were at most 0.5 eV lower.", "As a test of the program alone, VASP made r²SCAN+rVV10 single points on the same structures for 1099 steps of smaller fragments without spin. Its barriers differed from our DFT code's by a mean 0.004 eV (0.6% of their mean size), and by at most 0.03."], "outcome": "The top is a saddle that was converged on DFT's forces, with a negative curvature along its mode. DFT relaxations from its two sides gave the structures before and after it. Those could stop at 0.05 eV/Å, so either may be a shelf and no true minimum.", "top_above_the_reactants_eV": {"r²SCAN+rVV10": 1.13, "optB88-vdW": 0.89, "RPBE": 0.62}, "reaction_energy_eV": {"rev-vdW-DF2": -2.25, "r²SCAN+rVV10": -2.12, "optB88-vdW": -2.16, "RPBE": -2.17, "range": "0.13 eV, 6% of their mean size (0.13 eV without RPBE)", "signs": "agree"}, "rates": {"about": "By transition-state theory, at kT/h over the highest in free energy of the top and the two sides, with no tunnelling, diffusion or count of equivalent paths. Where two fragments meet, a constant is per site, and is to be multiplied by both coverages. The adsorbate's atoms vibrate harmonically on a rigid slab, with imaginary modes and those under 50 cm⁻¹ raised to that, which understates the entropy of what is loosely bound.", "°C": [200, 300, 400], "forward": {"rev-vdW-DF2_zero_point_change_to_the_top_eV": -0.04, "rev-vdW-DF2_prefactor_over_the_top_at_300_°C_per_s": "1.5e+13", "log10_rate_constant_per_s": {"rev-vdW-DF2": [4.0, 5.7, 6.8], "r²SCAN+rVV10": [1.5, 3.6, 5.1], "optB88-vdW": [4.1, 5.7, 6.9], "RPBE": [6.9, 8.1, 8.9], "range": [5.4, 4.5, 3.8], "range_without_RPBE": [2.6, 2.1, 1.8]}}, "backward": {"rev-vdW-DF2_zero_point_change_to_the_top_eV": -0.05, "rev-vdW-DF2_prefactor_over_the_top_at_300_°C_per_s": "5.0e+13", "log10_rate_constant_per_s": {"rev-vdW-DF2": [-19.4, -13.6, -9.5], "r²SCAN+rVV10": [-20.5, -14.5, -10.3], "optB88-vdW": [-18.3, -12.7, -8.7], "RPBE": [-15.6, -10.5, -6.8], "range": [4.9, 4.0, 3.5], "range_without_RPBE": [2.2, 1.8, 1.6]}}}, "in_rev-vdW-DF2": {"apart": {"MoF6*": "Mo to 2 Mo; F to 1 Mo (×4)", "B*": "B to 4 Mo", "MoF5*": "Mo to 4 Mo; F to 1 Mo (×4)", "BF*": "B to 4 Mo"}, "along_the_path": {"before": {"eV_against_the_top_on_the_structures_mesh": -0.57, "parting_Mo1–F3_Å": 1.84, "forming_F3–B8_Å": 3.68, "bonded": "F to 1 Mo (×3); B to 4 Mo"}, "top": {"eV_against_the_top_on_the_structures_mesh": 0.0, "parting_Mo1–F3_Å": 1.95, "forming_F3–B8_Å": 2.13, "bonded": "F to 2 Mo; F to 1 Mo; B to 4 Mo"}, "after": {"eV_against_the_top_on_the_structures_mesh": -3.53, "parting_Mo1–F3_Å": 3.48, "forming_F3–B8_Å": 1.33, "bonded": "Mo to 4 Mo; F to 1 Mo (×3); F to 3 Mo; B to 4 Mo"}}, "at_the_top": {"bonds_to_the_slab_Å": {"F5–Mo(s)": [2.25, 2.35], "F7–Mo(s)": [2.12], "B8–Mo(s)": [2.11, 2.12, 2.4, 2.46]}, "own_bonds_Å": {"Mo1–F2": 1.88, "Mo1–F3": 1.95, "Mo1–F4": 1.85, "Mo1–F5": 2.1, "Mo1–F6": 1.85, "Mo1–F7": 2.03}, "bader_charge_e": -1.62, "bader_charges_e": {"Mo1": 2.62, "F2": -0.59, "F3": -0.65, "F4": -0.55, "F5": -0.74, "F6": -0.56, "F7": -0.7, "B8": -0.46}, "work_function_eV": {"clean": 4.84, "with_it": 5.84}, "d_band_centre_of_the_bonded_atoms_when_clean_eV": -0.21, "moment_of_the_cell_μB": 1.38, "largest_move_of_a_slab_atom_Å": 0.15, "wavenumbers_cm-1": "146i 41 49 59 69 88 95 116 141 170 201 208 225 249 261 269 346 361 398 519 544 610 637 659", "structure_Å": "Mo1 0.00 0.00 3.60; F2 1.84 -0.34 3.77; F3 -1.89 0.25 3.16; F4 -0.08 1.33 4.88; F5 0.12 -1.20 1.88; F6 -0.43 -1.52 4.56; F7 0.51 1.37 2.19; B8 -2.90 0.19 1.29; Mo(s) -1.23 -1.07 0.09; Mo(s) 1.59 -1.18 0.05; Mo(s) 0.72 1.49 0.08; Mo(s) -4.69 1.40 0.11; Mo(s) -3.89 -1.19 0.02; Mo(s) -1.99 1.56 -0.04"}}, "notes": ["MoF6* is taken as it lands from the gas, with no full bond from its Mo to the slab. A form with one may be much lower, and may be the one in which it lands on another face.", "Past the top further bonds part, to give MoF4* + BF* + F*, so the path doesn't end at the equation's products, and any backward rate follows only from detailed balance."], "run_times": ["a search for a fragment's poses with the learned potential PET-MAD (71 atoms): 204 s on 16 vCPUs (AMD EPYC).", "a search for a step's saddles with the learned potential PET-MAD (72 atoms): 3,277 s on 16 vCPUs (AMD EPYC).", "rev-vdW-DF2 search for a saddle and its ends in our DFT code, with the learned potential PET-MAD choosing the steps, 2 runs (72 atoms): 2,146 to 4,018 s each on 16 vCPUs (AMD EPYC, Intel Xeon).", "rev-vdW-DF2 relaxation of a slab in our DFT code (64 atoms): 29 s on 16 vCPUs (AMD EPYC).", "rev-vdW-DF2 single point on a slab in our DFT code, with a search for lower electronic states, 3 runs (64 to 72 atoms): 20 to 1,729 s each on 16 vCPUs (AMD EPYC, Intel Xeon).", "r²SCAN+rVV10 single point on a slab in our DFT code, with a search for lower electronic states, 2 runs (64 to 72 atoms): 166 to 692 s each on 16 vCPUs (AMD EPYC).", "optB88-vdW single point on a slab in our DFT code, with a search for lower electronic states, 2 runs (64 to 72 atoms): 41 to 454 s each on 16 vCPUs (AMD EPYC, Intel Xeon).", "RPBE single point on a slab in our DFT code, with a search for lower electronic states, 2 runs (64 to 72 atoms): 45 to 472 s each on 16 vCPUs (AMD EPYC, Intel Xeon).", "searches for saddles and their ends with a learned potential, and not DFT (72 atoms): 9 s on one shared H100.", "rev-vdW-DF2 force constants of an adsorbate by finite differences in our DFT code, 2 runs (72 atoms): 590 to 2,120 s each on 16 vCPUs (AMD EPYC, Intel Xeon)."]}